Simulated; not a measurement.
{"material": "HfZn₂ on ZnSe(110)", "family": "metallic compounds on III–V and II–VI semiconductors", "design": {"semiconductor": "ZnSe", "face": "(110)", "contact": "HfZn2"}, "name": "HfZn₂ on ZnSe(110)", "semiconductor": "ZnSe", "semiconductor_face": "(110)", "contact": "HfZn2", "contact_structure": "relaxed from COD 7221109", "contact_space_group": "Fd-3m", "spin": "none, so any magnetic order is left out", "terminating_element": null, "segregated_element": null, "method": "Periodic cells of alternating semiconductor and contact, each with two interfaces and its own orientation of the contact, which takes the strain. The learned potential PET-MAD chose each cell's endings and arrangement. Our DFT code then relaxed all but the semiconductor's middle in r²SCAN (PAW, 480 eV). A barrier joins r²SCAN's Fermi level to the bulk's HSE06 band edges through the electrostatic potential in that middle, with spin–orbit coupling in the valence edge. It and the interface energy are means of the cell's two interfaces. The interface energy is against the bulk semiconductor and the strained contact, whose strain energy is the learned potential's, at the chemical potentials given, which are in the middle of any range that is left free, and against the pure element for any added atoms. That with no reservoir has each cell at the potentials that favour it least, of those that the two crystals allow. A relaxation has settled once its forces are under 0.12 eV/Å and the next step promises under 0.03 eV, or once they are under 0.35 eV/Å and two steps have gained under 0.03 eV.", "check_against_measurements": {"summary": "This method failed its comparison with measurements on such contacts. Against 47 published barriers of cleanly laid contacts on III–V crystals, nearly all pure metals and two on an antimony-covered face, it was 0.30 eV off (root mean square), and 0.19 eV too low on average. The difference between two contacts on one crystal was 0.22 eV off, which is worse than the 0.17 eV of predicting none, though the difference between two semiconductors under one metal did beat that. These compounds, the ordered alloys and interface energies are unchecked. So these values are this method's, and aren't known to be a real contact's.", "properties": {}}, "notes": ["with one cell, the barrier is that of the arrangement found, and another search could give a different one", "every interface is clean and at 0 K; the search lets the outer 3 to 4 Å of each crystal mix, which for a reactive metal can take up most or all of the contact, as that may be only 11 Å thick", "the search is short and can miss the lowest arrangement, and the barriers have no image lowering or band bending", "the k-mesh is shifted to leave out the zone's centre, so states at a band's very edge aren't sampled; a negative barrier means that the Fermi level lies in the band, and its size is rough", "VASP supplied the band edges' small steps from the k-mesh to the true extrema, and the spin–orbit shift", "the comparison with measurements above has no II–VI crystal; in a separate one, electron barriers on ZnS, ZnTe and CdTe were nearly 0.4 eV too low"], "caution": "Some of these results are doubtful; see the notes after them.", "electron_barrier_eV": 0.33, "hole_barrier_eV": 1.96, "hse06_band_gap_eV": 2.29, "interface_energy_J_per_m2": 1.13, "interface_energy_with_no_reservoir_J_per_m2": 1.33, "values_are": "means over the cells", "cells_without_a_result": 0, "barrier_standard_error_eV": 0.18, "barrier_standard_error_is": "from the difference between a cell's two interfaces", "chemical_potentials_against_the_elements_eV": {"Zn": -0.19, "Se": -1.51, "Hf": -0.38}, "cells": [{"contact_face": "(110)", "contact_strains_percent": [-4.7, -4.7], "area_angstrom2": 68.1, "formula": "Hf26Se39Zn82", "electron_barrier_eV": 0.33, "hole_barrier_eV": 1.96, "interface_energy_J_per_m2": 1.13, "rough_electron_barriers_at_the_semiconductors_upper_and_lower_faces_from_the_field_in_its_middle_eV": [0.51, 0.16], "k_mesh": [4, 4, 1], "largest_force_eV_per_angstrom": 0.101, "relaxation_settled": true, "thickest_mixed_layer_angstrom": 0.3, "contact_atoms": 70, "contact_atoms_over_3.6_angstrom_from_the_semiconductors": 49, "structure_from_the_learned_potential": {"lattice_angstrom": [[4.007, 5.667, 0.0], [-8.015, 5.667, 0.0], [3.972, -1.229, 41.801]], "species": ["Hf", "Hf", "Hf", "Hf", "Zn", "Zn", "Zn", "Zn", "Zn", "Zn", "Zn", "Zn", "Zn", "Zn", "Zn", "Zn", "Hf", "Hf", "Hf", "Hf", "Zn", "Hf", "Zn", "Zn", "Se", "Se", "Se", "Se", "Se", "Se", "Zn", "Zn", "Zn", "Zn", "Zn", "Zn", "Se", "Se", "Se", "Se", "Se", "Se", "Zn", "Zn", "Zn", "Se", "Se", "Se", "Zn", "Zn", "Zn", "Se", "Se", "Se", "Zn", "Zn", "Zn", "Se", "Se", "Se", "Zn", "Zn", "Zn", "Se", "Se", "Se", "Zn", "Zn", "Zn", "Se", "Se", "Se", "Zn", "Zn", "Zn", "Se", "Se", "Se", "Zn", "Zn", "Zn", "Se", "Se", "Se", "Zn", "Zn", "Zn", "Zn", "Zn", "Zn", "Se", "Se", "Se", "Se", "Se", "Se", "Hf", "Zn", "Zn", "Hf", "Hf", "Hf", "Zn", "Hf", "Zn", "Zn", "Zn", "Zn", "Zn", "Zn", "Zn", "Hf", "Zn", "Hf", "Zn", "Zn", "Zn", "Hf", "Hf", "Zn", "Zn", "Zn", "Zn", "Zn", "Zn", "Zn", "Zn", "Hf", "Hf", "Hf", "Hf", "Zn", "Zn", "Zn", "Zn", "Zn", "Zn", "Zn", "Zn", "Hf", "Hf", "Hf", "Hf", "Zn", "Zn", "Zn", "Zn"], "cartesian_positions_angstrom": [[0.597, 7.47, -16.989], [-0.4, 1.82, -16.972], [-3.415, 10.309, -16.972], [-4.394, 4.662, -16.973], [-3.917, 7.481, -16.985], [-1.908, 6.061, -16.982], [0.1, 4.658, -16.966], [2.099, 3.25, -16.96], [-1.943, 8.146, -15.657], [-5.888, 6.82, -15.63], [-1.872, 3.971, -15.624], [2.06, 5.312, -15.547], [-5.91, 4.643, -14.558], [-3.902, 3.198, -14.548], [-1.906, 1.799, -14.47], [0.117, 0.448, -14.445], [-4.412, 8.908, -14.355], [-0.435, 6.102, -14.325], [-3.426, 6.027, -14.31], [0.573, 3.235, -14.303], [-2.157, 7.813, -12.601], [2.019, 5.397, -12.585], [-5.685, 7.518, -12.469], [-2.396, 2.69, -12.28], [-4.081, 4.504, -12.139], [-0.404, 4.516, -12.091], [-3.596, 10.197, -12.101], [1.981, 7.014, -10.157], [-2.022, 7.216, -10.068], [-5.969, 7.144, -10.016], [-3.961, 5.751, -9.937], [-0.138, 5.731, -9.896], [-3.902, 11.4, -9.899], [-1.996, 8.505, -7.995], [-5.998, 8.522, -7.981], [-2.02, 2.849, -7.961], [-3.995, 4.244, -8.039], [-0.011, 4.227, -8.026], [-4.007, 9.923, -8.01], [-2.004, 7.084, -6.011], [-6.011, 7.084, -6.011], [-2.004, 1.417, -6.011], [-4.007, 5.667, -6.011], [-8.014, 5.667, -6.011], [0.0, 5.667, -6.011], [-4.007, 4.25, -4.007], [-4.007, 9.918, -4.007], [0.0, 4.25, -4.007], [-2.004, 8.501, -4.007], [-6.011, 8.501, -4.007], [-2.004, 2.834, -4.007], [-2.004, 7.084, -2.004], [-6.011, 7.084, -2.004], [-2.004, 1.417, -2.004], [-4.007, 5.667, -2.004], [-8.014, 5.667, -2.004], [0.0, 5.667, -2.004], [-4.007, 4.25, 0.0], [-4.007, 9.918, 0.0], [0.0, 4.25, 0.0], [-2.004, 8.501, 0.0], [-6.011, 8.501, 0.0], [-2.004, 2.834, 0.0], [-2.004, 7.084, 2.004], [-6.011, 7.084, 2.004], [-2.004, 1.417, 2.004], [-4.007, 5.667, 2.004], [-8.014, 5.667, 2.004], [0.0, 5.667, 2.004], [-4.007, 4.25, 4.007], [-4.007, 9.918, 4.007], [0.0, 4.25, 4.007], [-2.004, 8.501, 4.007], [-6.011, 8.501, 4.007], [-2.004, 2.834, 4.007], [-2.004, 7.084, 6.011], [-6.011, 7.084, 6.011], [-2.004, 1.417, 6.011], [-4.007, 5.667, 6.011], [-8.014, 5.667, 6.011], [0.0, 5.667, 6.011], [-0.017, 4.203, 7.932], [-4.005, 4.244, 8.027], [-3.996, 9.913, 8.059], [-1.999, 8.522, 7.982], [-6.006, 8.5, 8.006], [-2.018, 2.814, 8.021], [0.036, 5.698, 9.799], [-4.018, 5.798, 9.867], [-4.006, 11.489, 9.904], [1.958, 7.105, 10.065], [-5.996, 7.176, 10.068], [-1.96, 7.133, 10.168], [-0.051, 4.009, 11.637], [-4.261, 4.648, 12.104], [-4.385, 10.468, 12.304], [-1.855, 5.662, 12.432], [-6.146, 7.993, 12.546], [2.055, 7.193, 12.686], [-0.459, 3.415, 14.21], [-4.473, 6.235, 14.281], [-3.474, 3.363, 14.287], [-3.913, 9.018, 14.336], [-7.471, 6.229, 14.349], [0.061, 6.307, 14.371], [-1.956, 7.644, 14.389], [2.028, 4.835, 14.425], [-1.981, 5.473, 15.476], [-5.965, 8.36, 15.568], [-1.932, 9.802, 15.571], [2.082, 6.984, 15.6], [0.562, 4.844, 16.863], [-1.938, 3.432, 16.904], [-3.454, 7.664, 16.892], [0.064, 2.012, 16.914], [-3.945, 4.839, 16.912], [-5.951, 6.252, 16.919], [-4.436, 10.516, 16.929], [-0.441, 7.676, 16.971], [-1.941, 5.55, 18.211], [-5.945, 8.389, 18.223], [2.068, 6.969, 18.235], [-1.944, 9.796, 18.222], [0.059, 6.256, 19.55], [-3.944, 9.093, 19.552], [-1.946, 7.67, 19.554], [2.066, 4.842, 19.549], [-7.444, 6.264, 19.553], [-3.438, 3.43, 19.558], [-0.437, 3.427, 19.541], [-4.446, 6.257, 19.553], [-1.939, 9.8, 20.869], [2.069, 6.968, 20.868], [-1.941, 5.55, 20.875], [-5.946, 8.386, 20.872], [-3.947, 4.84, 22.192], [0.066, 2.012, 22.184], [-5.948, 6.256, 22.189], [-1.942, 3.425, 22.187], [0.566, 4.844, 22.193], [-3.438, 7.677, 22.198], [-0.443, 7.672, 22.199], [-4.447, 10.505, 22.191], [-5.942, 8.377, 23.522], [-1.944, 5.549, 23.522], [-1.942, 9.801, 23.53], [2.068, 6.967, 23.506]]}, "structure_relaxed_in_r2scan": {"lattice_angstrom": [[4.007, 5.667, 0.0], [-8.015, 5.667, 0.0], [3.979, -1.236, 41.913]], "species": ["Hf", "Hf", "Hf", "Hf", "Zn", "Zn", "Zn", "Zn", "Zn", "Zn", "Zn", "Zn", "Zn", "Zn", "Zn", "Zn", "Hf", "Hf", "Hf", "Hf", "Zn", "Hf", "Zn", "Zn", "Se", "Se", "Se", "Se", "Se", "Se", "Zn", "Zn", "Zn", "Zn", "Zn", "Zn", "Se", "Se", "Se", "Se", "Se", "Se", "Zn", "Zn", "Zn", "Se", "Se", "Se", "Zn", "Zn", "Zn", "Se", "Se", "Se", "Zn", "Zn", "Zn", "Se", "Se", "Se", "Zn", "Zn", "Zn", "Se", "Se", "Se", "Zn", "Zn", "Zn", "Se", "Se", "Se", "Zn", "Zn", "Zn", "Se", "Se", "Se", "Zn", "Zn", "Zn", "Se", "Se", "Se", "Zn", "Zn", "Zn", "Zn", "Zn", "Zn", "Se", "Se", "Se", "Se", "Se", "Se", "Hf", "Zn", "Zn", "Hf", "Hf", "Hf", "Zn", "Hf", "Zn", "Zn", "Zn", "Zn", "Zn", "Zn", "Zn", "Hf", "Zn", "Hf", "Zn", "Zn", "Zn", "Hf", "Hf", "Zn", "Zn", "Zn", "Zn", "Zn", "Zn", "Zn", "Zn", "Hf", "Hf", "Hf", "Hf", "Zn", "Zn", "Zn", "Zn", "Zn", "Zn", "Zn", "Zn", "Hf", "Hf", "Hf", "Hf", "Zn", "Zn", "Zn", "Zn"], "cartesian_positions_angstrom": [[0.604, 7.464, -17.016], [-0.416, 1.831, -17.042], [-3.434, 10.322, -16.996], [-4.402, 4.688, -17.013], [-3.925, 7.49, -17.025], [-1.91, 6.067, -17.022], [0.095, 4.662, -16.985], [2.088, 3.252, -16.982], [-1.947, 8.137, -15.674], [-5.914, 6.838, -15.622], [-1.872, 3.97, -15.622], [2.03, 5.294, -15.524], [-5.915, 4.649, -14.577], [-3.926, 3.196, -14.549], [-1.926, 1.789, -14.456], [0.106, 0.455, -14.415], [-4.378, 8.912, -14.358], [-0.452, 6.131, -14.288], [-3.424, 6.007, -14.355], [0.523, 3.211, -14.288], [-2.475, 7.728, -12.481], [2.056, 5.355, -12.612], [-5.55, 7.508, -12.493], [-2.459, 2.65, -12.271], [-4.056, 4.49, -12.106], [-0.377, 4.522, -12.057], [-3.529, 10.223, -12.067], [2.008, 7.032, -10.1], [-2.011, 7.197, -10.028], [-5.962, 7.152, -10.02], [-3.964, 5.72, -9.971], [-0.098, 5.739, -9.904], [-3.896, 11.392, -9.911], [-1.992, 8.521, -8.005], [-5.989, 8.516, -8.015], [-2.008, 2.832, -8.007], [-3.986, 4.246, -8.011], [-0.003, 4.231, -8.007], [-3.999, 9.928, -7.983], [-2.004, 7.084, -6.011], [-6.011, 7.084, -6.011], [-2.004, 1.417, -6.011], [-4.007, 5.667, -6.011], [-8.014, 5.667, -6.011], [0.0, 5.667, -6.011], [-4.007, 4.25, -4.007], [-4.007, 9.918, -4.007], [0.0, 4.25, -4.007], [-2.004, 8.501, -4.007], [-6.011, 8.501, -4.007], [-2.004, 2.834, -4.007], [-2.004, 7.084, -2.004], [-6.011, 7.084, -2.004], [-2.004, 1.417, -2.004], [-4.007, 5.667, -2.004], [-8.014, 5.667, -2.004], [0.0, 5.667, -2.004], [-4.007, 4.25, 0.0], [-4.007, 9.918, 0.0], [0.0, 4.25, 0.0], [-2.004, 8.501, 0.0], [-6.011, 8.501, 0.0], [-2.004, 2.834, 0.0], [-2.004, 7.084, 2.004], [-6.011, 7.084, 2.004], [-2.004, 1.417, 2.004], [-4.007, 5.667, 2.004], [-8.014, 5.667, 2.004], [0.0, 5.667, 2.004], [-4.007, 4.25, 4.007], [-4.007, 9.918, 4.007], [0.0, 4.25, 4.007], [-2.004, 8.501, 4.007], [-6.011, 8.501, 4.007], [-2.004, 2.834, 4.007], [-2.004, 7.084, 6.011], [-6.011, 7.084, 6.011], [-2.004, 1.417, 6.011], [-4.007, 5.667, 6.011], [-8.014, 5.667, 6.011], [0.0, 5.667, 6.011], [-0.014, 4.213, 7.914], [-4.005, 4.245, 8.005], [-3.989, 9.919, 8.033], [-1.996, 8.503, 8.024], [-6.005, 8.515, 8.022], [-2.014, 2.818, 8.048], [0.047, 5.701, 9.818], [-4.003, 5.8, 9.87], [-4.01, 11.484, 9.919], [1.957, 7.113, 10.051], [-5.988, 7.176, 10.036], [-1.962, 7.135, 10.138], [-0.12, 3.936, 11.533], [-4.299, 4.666, 12.079], [-4.419, 10.471, 12.261], [-1.862, 5.631, 12.429], [-6.141, 8.033, 12.494], [2.074, 7.14, 12.71], [-0.426, 3.429, 14.139], [-4.463, 6.267, 14.25], [-3.504, 3.337, 14.255], [-3.926, 9.008, 14.267], [-7.451, 6.23, 14.326], [0.068, 6.296, 14.288], [-1.969, 7.639, 14.345], [2.031, 4.841, 14.419], [-1.981, 5.475, 15.437], [-5.955, 8.358, 15.572], [-1.939, 9.796, 15.539], [2.066, 6.998, 15.586], [0.555, 4.852, 16.835], [-1.938, 3.436, 16.88], [-3.454, 7.657, 16.933], [0.061, 2.01, 16.906], [-3.942, 4.839, 16.888], [-5.945, 6.256, 16.905], [-4.434, 10.517, 16.907], [-0.46, 7.664, 16.946], [-1.939, 5.542, 18.226], [-5.944, 8.4, 18.231], [2.063, 6.966, 18.234], [-1.94, 9.8, 18.242], [0.063, 6.255, 19.572], [-3.942, 9.094, 19.574], [-1.937, 7.67, 19.572], [2.074, 4.846, 19.569], [-7.443, 6.265, 19.564], [-3.434, 3.427, 19.565], [-0.431, 3.428, 19.548], [-4.443, 6.249, 19.574], [-1.941, 9.798, 20.904], [2.068, 6.969, 20.892], [-1.942, 5.545, 20.891], [-5.943, 8.386, 20.9], [-3.946, 4.837, 22.234], [0.07, 2.01, 22.226], [-5.945, 6.258, 22.239], [-1.936, 3.425, 22.229], [0.569, 4.846, 22.238], [-3.44, 7.671, 22.256], [-0.443, 7.672, 22.244], [-4.438, 10.509, 22.235], [-5.948, 8.376, 23.581], [-1.956, 5.546, 23.586], [-1.94, 9.794, 23.58], [2.075, 6.979, 23.576]]}}], "notes_on_the_results": {"notes": ["at electron barriers under 0.22 eV the Fermi level is inside r²SCAN's own conduction band, whose electrons may hold the barrier up", "the search could add or remove atoms at the chemical potentials given, as if from a reservoir, and the interface energy includes what that gained; had the two crystals been their only source, with pure elements left over, the same cells would give 1.33 J/m², or less if those elements reacted in turn", "the calculated gap is 0.2 to 0.4 eV narrower than the measured one"]}, "run_times": ["structure search with the learned potential PET-MAD (147 atoms): 679 s on 16 vCPUs (AMD EPYC).", "r²SCAN relaxation in our DFT code (147 atoms): 205 s on 16 vCPUs (AMD EPYC).", "r²SCAN single point in our DFT code (147 atoms): 582 s on 60 vCPUs (AMD EPYC)."]}